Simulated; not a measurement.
{"formula": "Sc4C3", "space_group": "I-43d", "property": "refractive index and optical absorption", "method": {"name": "r²SCAN by independent particles, moved to HSE06's gap, without excitons, local fields, phonons or spin–orbit coupling", "program": "dft", "known_error": "In our tests on 54 crystals with direct gaps over 1.2 eV, it missed the refractive index measured below the gap by 3% on average, while Abbe numbers were about a quarter too high, and absorption near the edge was often only half the measured."}, "notes": ["The onsets share the error of HSE06's gap. In our tests on 150 semiconductors to which it gave 1 to 4 eV, HSE06 missed the measured gap by 0.3 eV on average, and was up to about 1 eV too narrow in ionic ones.", "The remaining notes are on the crystal's structure and ground state.", "In an intermetallic compound, boride, carbide or silicide of a transition metal, the gap in r²SCAN can be too wide as well as too narrow."], "caution": "Some of these results are doubtful; see the notes after them.", "structure": {"cell": {"a": 7.203}, "sites": [["Sc", "16c", 0.0491, 0.0491, 0.0491], ["C", "12a", 0.375, 0, 0.25]], "relaxed_in": "r²SCAN", "starting_structure": "a calculated one from the Materials Project"}, "values": {"refractive_index_at_long_wavelengths": 3.76, "electronic_permittivity": 14.2, "refractive_index_at_589_nm": 4.37, "abbe_number": null, "onset_of_direct_absorption_at_1_per_μm_eV": 1.01, "onset_above_band_gap_eV": 0.01, "onset_of_direct_absorption_at_10_per_μm_eV": 1.73, "direct_absorption_at_589_nm_per_μm": 21, "efficiency_of_an_ideal_solar_cell_0.5_μm_thick_by_direct_absorption_percent": 31.2}, "ground_state": {"method": "r²SCAN", "program": "dft", "energy_above_hull_meV_per_atom": 0, "magnetic_order": "none"}, "notes_on_the_results": {"notes": ["Every transition is moved up by 0.43 eV, which makes the least direct gap 1.01 eV, as in HSE06. That is also its band gap.", "The transition across r²SCAN's least direct gap, at Γ, is allowed: its Kane energy 2|p|²/m is 3.0 eV, as a mean over polarisations. Several states lie at each end, and the Kane energy is summed over those at one end.", "Up to 8 eV, the mean ε₂, smoothed, has peaks of 18 at 2.9 eV, 11 at 5.1 eV and 8.9 at 7.0 eV.", "Light of 589 nm lies above the direct gap, so the index there is the real part of a complex one, which we haven't tested and which can change fast with the wavelength. The index rises by 0.1023 from 656 to 486 nm, for an Abbe number of 32.9, which doesn't count, since the crystal absorbs at or near those wavelengths.", "Sunlight (AM1.5G) offers 47.7 mA/cm² above the band gap of 1.01 eV, of which a film 500 nm thick on a mirror, with no reflection at its front, absorbs 47.1. With only the radiative loss of a perfect absorber with that gap, a film's efficiency would be 31.2%."]}, "run_times": {"this_property": ["HSE06 single point with band energies (14 atoms, 5×5×5 k-mesh, bands at 2 k-points): 57 s on 16 vCPUs (AMD EPYC).", "r²SCAN single point with independent-particle optics, 2 runs (14 atoms, 6×6×6 k-mesh): 19 s (1 k-point for the optics, 59 empty bands) and 3.4 min (82 empty bands) on 4 vCPUs (Intel Xeon).", "Together these used 30 vCPU-minutes."]}}